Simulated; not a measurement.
{"formula": "Ni6AlB2", "space_group": "Immm", "property": "Bader charges", "method": {"name": "r²SCAN, with Bader's analysis of the density", "program": "our DFT code", "known_error": "In our tests on over 100 crystals, our DFT code's and VASP's mean charges of an element differed by 0.01 e in the median, and by about 0.3 e at most, in perchlorates, where our DFT code's match a calculation with all the electrons."}, "notes": ["Sites are numbered by element in the order of the structure's list, and are given only where an element's atoms differ by 0.05 e or more.", "A Bader charge is not an oxidation state: in a salt it's usually smaller, and in an alloy it also counts how the atoms share the space.", "Our own script averages the atoms' charges, and gives any maximum of the density on a bond between two like atoms of a non-metal or metalloid to those atoms.", "Electrons between the atoms, as in an electride, count as an atom's unless the density has a maximum there."], "values": {"mean_charges_e": {"Ni": -0.25, "Al": 2.06, "B": -0.29}, "charges_of_unlike_sites_e": {"Ni1": -0.42, "Ni2": -0.11, "Ni3": -0.22, "Al1": 2.09, "Al2": 2.04, "B1": -0.34, "B2": -0.24}, "mean_basin_volumes_Å3": {"Ni": 11.2, "Al": 4.7, "B": 7.1}}, "structure": {"cell": {"a": 6.648, "b": 6.849, "c": 7.544}, "sites": [["Ni", "8l", 0, 0.2095, 0.2418], ["Ni", "8m", 0.3059, 0, 0.3232], ["Ni", "8n", 0.295, 0.191, 0], ["Al", "2a", 0, 0, 0], ["Al", "2c", 0.5, 0.5, 0], ["B", "4g", 0, 0.3487, 0], ["B", "4j", 0.5, 0, 0.1197]], "relaxed_in": "r²SCAN", "starting_structure": "a calculated one from the Alexandria database"}, "ground_state": {"method": "r²SCAN", "program": "our DFT code", "energy_above_hull_meV_per_atom": 68, "magnetic_order": "none"}, "run_times": {"this_property": ["Our DFT code, r²SCAN single point with Bader charges (18 atoms, 8×8×8 k-mesh): 37 s on 16 vCPUs (AMD EPYC)."]}}